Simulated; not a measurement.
{"formula": "Co4Ni4Ir", "space_group": "I4/mmm", "property": "Mössbauer parameters", "of": {"nucleus": "193Ir"}, "method": {"name": "r²SCAN", "program": "dft", "known_error": "These runs use the DFT code's usual PAW data, as the ground state did."}, "notes": ["The hyperfine field rests on the calculated magnetic order, leaves out its orbital and dipolar parts, which can be as large, and isn't given as a value. It has hardly been tested at this nucleus, and may be several times off.", "Spin–orbit coupling is left out, which can move the gradients at and beside Ir. In our tests it moved some heavy elements' by next to nothing, and Bi's in Bi₂Se₃ by over half.", "The gradients are those of the magnetic state, whose order, uneven filling of the orbitals or slight distortion can give a site a gradient or an asymmetry that the structure's symmetry forbids.", "The remaining notes are on the crystal's structure and ground state.", "r²SCAN puts the magnetic metals Cr, Fe and Co too low in energy beside many of their compounds, so one that has been made can seem unstable, most of all where that element is among its competing phases.", "The magnetic orders were compared without spin–orbit coupling, which is strong on Ir, and can change which is lowest.", "r²SCAN can give a metal moments that are too large, or that the real one lacks, and can choose the wrong order."], "caution": "Some of these results are doubtful; see the notes after them.", "structure": {"cell": {"a": 7.461, "c": 3.59}, "sites": [["Co", "8i", 0.3397, 0, 0], ["Ni", "8h", 0.3298, 0.3298, 0], ["Ir", "2a", 0, 0, 0]], "relaxed_in": "r²SCAN", "starting_structure": "a calculated one from the Alexandria database"}, "values": {"sites": {"Ir": {"isomer_shift_mm_per_s": 0.9, "quadrupole_splitting_mm_per_s": -0.03, "contact_hyperfine_field_T": null}}}, "ground_state": {"method": "r²SCAN", "program": "dft", "energy_above_hull_meV_per_atom": 26, "magnetic_order": "ferromagnetic"}, "notes_on_the_results": {"notes": ["The parameters are for atoms at rest. Velocities are for the γ ray of 73 keV. The splitting has the sign of eQVzz, for the ground level's tabulated quadrupole moment Q of +751 mb (Stone, IAEA, INDC(NDS)-0833, 2021).", "At Ir, a coarser mesh of k-points changes the quadrupole splitting by 0.01 mm/s.", "So its gradient, in 10²¹ V/m², isn't given as a value: Vzz = −0.179 along c and η = 0.", "At Ir the calculation gives a contact hyperfine field of −79.6 T, counted as positive along the crystal's net spin moment.", "By Löwdin's projections in the DFT code, Ir's d orbitals hold 8.14 electrons, and dxy + dx²−y² − (dxz + dyz)/2 − dz² is −0.03, with z along the axis of Vzz. These counts move charge from anions to cations, so they compare only between sites with like neighbours, and to about 0.03 electron. A positive imbalance makes Vzz more positive, but uneven p orbitals, which aren't counted, often outweigh it.", "The isomer shift is against Ir metal, from the density at the nucleus by a straight line that is fitted to the measured shifts of 7 sites. So few sites make the known error itself unsure, and five of them are complex ions, which we calculated in salts of our own choice."]}, "run_times": {"this_property": ["r²SCAN single point with electric field gradients (9 atoms, 3,993 k-points, spin-polarised): 2.7 min on 16 vCPUs (Intel Xeon).", "r²SCAN single point with electric field gradients on a coarser k-mesh as a check (9 atoms, 2,187 k-points, spin-polarised): 3.0 min on 4 vCPUs (Intel Xeon).", "r²SCAN single point (9 atoms, 1,029 k-points, spin-polarised): 2.5 min on 4 vCPUs (Intel Xeon).", "Together these used 65 vCPU-minutes."]}}